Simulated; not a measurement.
{"formula": "HgGeSe", "space_group": "P2_1/m", "property": "Bader charges", "method": {"name": "r²SCAN+rVV10, with Bader's analysis of the density", "program": "our DFT code", "known_error": "In our tests on over 100 crystals, our DFT code's and VASP's mean charges of an element differed by 0.01 e in the median, and by about 0.3 e at most, in perchlorates, where our DFT code's match a calculation with all the electrons."}, "notes": ["A Bader charge is not an oxidation state: in a salt it's usually smaller, and in an alloy it also counts how the atoms share the space.", "Our own script averages the atoms' charges, and gives any maximum of the density on a bond between two like atoms of a non-metal or metalloid to those atoms.", "Electrons between the atoms, as in an electride, count as an atom's unless the density has a maximum there.", "The values leave out spin–orbit coupling."], "caution": "The crystal's structure or ground state is in some doubt; see the notes after the results.", "values": {"mean_charges_e": {"Hg": 0.01, "Ge": 0.68, "Se": -0.69}, "mean_basin_volumes_Å3": {"Hg": 26.4, "Ge": 18.8, "Se": 27.7}}, "structure": {"cell": {"a": 4.224, "b": 3.904, "c": 8.849, "beta": 89.88}, "sites": [["Hg", "2e", 0.2521, 0.25, 0.474], ["Ge", "2e", 0.1779, 0.25, 0.1488], ["Se", "2e", 0.232, 0.25, 0.8503]], "relaxed_in": "r²SCAN+rVV10", "starting_structure": "a calculated one from the Alexandria database"}, "ground_state": {"method": "r²SCAN+rVV10", "program": "our DFT code", "energy_above_hull_meV_per_atom": 70, "magnetic_order": "none"}, "notes_on_the_results": {"notes": ["The remaining notes are on the crystal's structure and ground state.", "The crystal's relaxation moved far from the starting structure."]}, "run_times": {"this_property": ["Our DFT code, r²SCAN+rVV10 single point with Bader charges (6 atoms, 576 k-points): 9 s on 16 vCPUs (AMD EPYC)."]}}